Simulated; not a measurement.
{"formula": "CuRh2O4", "space_group": "I4_1/amd", "property": "optical response and colour of a metal", "method": {"name": "r²SCAN", "program": "dft", "known_error": "In our tests on 21 metals, its reflectance near 633 nm missed the measured one by 4 percentage points in the median, but by 19 to 28 in copper, TiN and AuAl₂, and in an earlier test by 38 in VN."}, "notes": ["The spectrum is that of independent particles, without local fields or spin–orbit coupling. The free electrons' damping isn't calculated, but taken as 0.1 eV. The transitions between bands are smeared by 0.1 eV, and their lifetimes, which would smooth peaks and dips, are left out.", "A reflectance is a flat surface's at normal incidence, and the colour is that of its mirror reflection in daylight. They and ε are means over polarisations. The film is free-standing and has that mean ε, and the sunlight is AM1.5G. The sphere is far smaller than the wavelength, and a value for a range is a mean over photon energy.", "These are the figures of the magnetic order that is given, and can change much with that order. The plasma energy and colour can be far off if the moments are false.", "The lowest plasmon is taken as the first energy at which ε₁ rises through zero with an ε₂ under 2, or under 5 if that zero is sharp. The strongest peak of energy loss can lie far higher. Over 8 eV ε₁ often grazes zero, so the plasmon can be many eV wide, and another zero could have counted. Its energy hasn't been tested against measurement.", "The remaining notes are on the crystal's structure and ground state.", "A real form can lie above another if it is made at high pressure or temperature. DFT can also misrank two forms, as r²SCAN puts rutile above anatase, and hcp Co above bcc.", "r²SCAN binds monovalent Cu in oxides too weakly against divalent Cu and the metal, by about 0.1 eV for each Cu atom in our test against measurement. So it makes Cu₂O unstable against CuO and Cu, though the real one is stable.", "Without a U, r²SCAN can turn an insulating oxide or halide with moments into a metal.", "r²SCAN can give a metal moments that are too large, or that the real one lacks, and can choose the wrong order."], "caution": "The crystal's structure or ground state is in some doubt; see the notes after the results.", "values": {"unscreened_plasma_energy_of_free_electrons_eV": 1.16, "least_unscreened_plasma_energy_over_polarisations_eV": 0.93, "polarisation_of_plasmon_and_onset": "along c", "lowest_plasmon_eV": 8.76, "interband_onset_eV": null, "reflectance_percent": {"450 nm": 30, "550 nm": 29, "633 nm": 30, "650 nm": 30}, "permittivity_at_633_nm": {"ε1": 8.7, "ε2": 5.8}, "interband_ε2": {"0.5 eV": 20, "0.75 eV": 6.8, "1 eV": 5.7, "1.25 eV": 3.9, "1.5 eV": 2.0, "2 eV": 5.9, "3 eV": 7.4, "5 eV": 2.8}, "colour_CIELAB": {"L*": 61, "a*": 1, "b*": -1, "C*": 1}, "sunlight_absorbed_by_an_opaque_piece_percent": 71, "daylight_through_a_10_nm_film_percent": 52, "width_of_hyperbolic_range_eV": 0.0, "absorption_of_a_small_sphere_in_water_um2_per_um3": {"400 to 700 nm": 10, "700 to 1350 nm": 4.7}, "mean_interband_ε2_from_800_to_2500_nm": 6.2}, "structure": {"origin_choice": 2, "cell": {"a": 6.155, "c": 8.045}, "sites": [["Cu", "4a", 0, 0.75, 0.125], ["Rh", "8d", 0, 0, 0.5], ["O", "16h", 0, 0.0326, 0.2473]], "relaxed_in": "r²SCAN", "starting_structure": "a measured one from the Crystallography Open Database"}, "ground_state": {"method": "r²SCAN", "program": "dft", "energy_above_hull_meV_per_atom": 19, "magnetic_order": "ferromagnetic"}, "notes_on_the_results": {"notes": ["The free electrons' plasma energy is 1.16 eV (0.9 across c and 1.5 along c). The plasmon is given for light polarised along c, where the crystal conducts best. That polarisation's ε₁ first rises through zero at 0.62 eV, but with an ε₂ of 11 that is too damped to count as a plasmon. The lowest zero that is sharp, or has little loss, is the plasmon at 8.76 eV.", "Up to 8 eV, the mean ε₂ of the transitions between bands has local peaks of 8.0 at 3.5 eV and 11 at 6.3 eV. For light polarised along c, the ε₂ of the transitions between bands is already over 1 at 0.3 eV, the lowest energy that is looked at, so no onset is given. A clear window, in which it stays under 1 just above the plasmon, is looked for only where the plasmon lies under 5 eV.", "At 633 nm, depending on the polarisation, it reflects 32% across c and 26% along c, a contrast of 6 points.", "Between 0.5 and 5 eV, a small sphere of it in water absorbs with its most prominent peak at 4.16 eV, where its cross-section for each volume is 41 μm² per μm³ and ε is 1.3 + 4.7i for the polarisation that absorbs most. The sphere's plasmon needs ε₁ near −3.5 and a small ε₂.", "From 6.38 eV to 6.94 eV, ε₁ is negative for one polarisation and positive for another, and that is the widest of several such stretches. But to count as hyperbolic it has to be larger in size than ε₂ in both, and no such range is 0.05 eV wide. Within that stretch it comes nearest at 6.52 eV, where ε is 4.4 + 8.7i across c and −2.0 + 9.4i along c.", "The remaining notes are on the crystal's structure and ground state.", "The crystal lies 19 meV per atom above another structure of this formula, one built by analogy with a form of NaRh₂O₄, in space group Pnma."]}, "run_times": {"this_property": ["r²SCAN single point with independent-particle optics (14 atoms, 576 k-points, 71 empty bands, spin-polarised): 22 min on 16 vCPUs (AMD EPYC)."]}}